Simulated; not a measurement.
{"formula": "NiCoFeO4", "space_group": "Imma", "property": "electric field gradients and quadrupole couplings", "method": {"name": "r²SCAN+U (U = 2.4 eV on Ni, 2.3 eV on Co and 2.5 eV on Fe)", "program": "our DFT code", "known_error": "In our tests on 74 crystals, none a known magnet or with a U, 83 quadrupole couplings lay typically 10% from the measured ones, but small ones can be far off, and in four salts with nearly degenerate d orbitals Fe's Mössbauer splittings were mostly 1.6 to 3 times too large."}, "notes": ["The gradients are for atoms at rest. Vzz is the tensor's principal value of largest size. A coupling is the size of eQVzz/h, for the isotope's tabulated quadrupole moment Q (Stone, IAEA, INDC(NDS)-0833, 2021). A site's number counts its element's sites in the structure's order.", "The gradient at Ni is less sure than the known error says. In our repeats of gradients over 0.3 × 10²¹ V/m² that passed our other checks, our DFT code's and VASP's sizes differed by over a quarter at 17 of 48 sites of Ni and 12 of 44 of Ir, against 4% of all others.", "The gradients are those of the magnetic state, whose order, uneven filling of the orbitals or slight distortion can give a site a gradient or an asymmetry that the structure's symmetry forbids. Where it makes a site's atoms differ, the largest is given. An NQR line leaves out the hyperfine field of that order, which would split it.", "The remaining notes are on the crystal's structure and ground state.", "In our tests on oxides, the gap in r²SCAN with a U missed measured ones by 0.5 eV on average, and was about as often too wide as too narrow.", "r²SCAN+U can choose the wrong magnetic order, or give one to a crystal that really has none."], "structure": {"cell": {"a": 5.782, "b": 5.772, "c": 8.254}, "sites": [["Ni", "4a", 0, 0, 0], ["Co", "4c", 0.25, 0.25, 0.25], ["Fe", "4e", 0, 0.25, 0.6164], ["O", "8h", 0, 0.0245, 0.248], ["O", "8i", 0.2411, 0.25, 0.018]], "relaxed_in": "r²SCAN+U (U = 2.4 eV on Ni, 2.3 eV on Co and 2.5 eV on Fe)", "starting_structure": "a guess, made by putting other elements into another crystal's structure, and relaxing or resizing it with learned potentials"}, "values": {"sites": {"Ni": {"Vzz_1e21_V_per_m2": 2.0, "asymmetry": 0.12, "isotope": "61Ni", "quadrupole_coupling_size_MHz": 7.82, "highest_NQR_line_MHz": 3.92}, "Co": {"Vzz_1e21_V_per_m2": -2.94, "asymmetry": 0.09, "Vzz_axis": "at 19° to its shortest bond (to O)", "isotope": "59Co", "quadrupole_coupling_size_MHz": 29.8, "highest_NQR_line_MHz": 6.39}, "Fe": {"Vzz_1e21_V_per_m2": 0.89, "asymmetry": 0.55}, "O1": {"Vzz_1e21_V_per_m2": -4.37, "asymmetry": 0.17, "isotope": "17O", "quadrupole_coupling_size_MHz": 2.7, "highest_NQR_line_MHz": 0.807}, "O2": {"Vzz_1e21_V_per_m2": 3.98, "asymmetry": 0.69, "isotope": "17O", "quadrupole_coupling_size_MHz": 2.47, "highest_NQR_line_MHz": 0.687}}}, "ground_state": {"method": "r²SCAN+U", "program": "our DFT code", "energy_above_hull_meV_per_atom": 12, "magnetic_order": "ferrimagnetic"}, "notes_on_the_results": {"notes": ["Among the atoms of Co, Vzz lies along 2 different directions.", "By Löwdin's projections, Co's d orbitals hold 7.23 electrons, and dxy + dx²−y² − (dxz + dyz)/2 − dz² is −0.06, with z along the axis of Vzz. These counts move charge from anions to cations, so they compare only between sites with like neighbours, and to about 0.03 electron. A positive imbalance makes Vzz more positive, but uneven p orbitals, which aren't counted, often outweigh it."]}, "run_times": {"this_property": ["Our DFT code, r²SCAN+U single point with electric field gradients (14 atoms, 300 k-points, spin-polarised): 3.3 min on 16 vCPUs (AMD EPYC).", "Our DFT code, r²SCAN+U single point (14 atoms, 300 k-points, spin-polarised): 3.4 min on 16 vCPUs (AMD EPYC).", "Together these used 1.8 vCPU-hours."]}}